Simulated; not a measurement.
{"material": "amorphous SiO₂/largely crystalline HfO₂ with an oxide layer of 50% Al and 50% Ti, at 3.6×10¹⁴ cations/cm²", "family": "thinner and thicker dipole layers between amorphous silica and largely crystalline hafnia", "design": {"dopant": "Al", "codopant": "Ti", "share": 50, "cations": 4}, "added_cations_1e14_per_cm2": {"Al": 1.81, "Ti": 1.81}, "method": "Learned potentials made this structure. NEP89 quenched the two films, and PET-MAD relaxed them, and then, with every mass set to 25 u, melted the middle of the stack at 5000 K, held it at 3200 K for 4.5 ps, cooled it to 1400 K in 9 ps and then to 100 K, and relaxed it. r²SCAN at 500 eV (PAW, Γ point, dipole correction) then relaxed it for up to 12 steps, towards 0.12 eV/Å. Atoms tagged 0 stayed where the potentials put them, and those tagged 2 moved as one body. The undoped stacks' and crystalline oxides' values were calculated beforehand in the DFT code, with the same PAW files. A threshold shift is the vacuum step of a blank, which is the same stack with a layer of HfO₂, less this stack's. The blank's layer has as many cations as this one. What HSE06 adds to the blank is taken from a blank with eight. No cell was tested for whether bonds still join the silica to the hafnia.", "check_against_measurements": "At this dose the method failed its check. With La, Al and Y, mean shifts from the blank were 0.165 V off, where predicting no shift gives 0.166, though the three came out in the measured order. From the stack with no layer, which wasn't the check's zero, they were 0.05 V off. The measured values were interpolated or scaled from other doses, and the other elements and quantities are unchecked at this one. Measured with Al alone, in other stacks: +40 mV for each 10¹⁴/cm² (Suarez-Segovia et al., IEEE Electron Device Letters), and +0.12 V for 0.56 nm of its oxide (Zheng et al., IEEE Transactions on Electron Devices, 2022). Measured with Ti alone, in other stacks: about +0.25 V for 1 nm of its oxide (Maeng et al., Applied Physics Letters 96, 082905, 2010).", "limits": "There is no silicon channel, gate metal or fixed charge, and the layer was put at the interface by hand. The potentials have no explicit long-range electrostatics. PET-MAD's energies favour large dipoles more than r²SCAN's do, so it probably exaggerates differences between layers. The slab's free faces can set its gap. The melt's height is fixed by an assumed volume for each oxide, which the added thickness mostly repeats.", "note": "This is one small glass. Its step scatters from glass to glass by 0.6 to 1.2 V, depending on the layer, so only the mean of many is a prediction. A state's shares are as the DFT code divides it among the atoms, and another division would give other shares.", "zero_of_the_shifts": "The blank only adds HfO₂ to HfO₂, which should shift nothing, yet its vacuum step lies 0.21 ± 0.05 V from that of the stack with no layer, for an unknown cause. So the zero of these shifts is unsure by about that much, and those from the blank were mostly more negative than the measured ones.", "threshold_shift_of_all_cells_V": {"mean": 0.027, "standard_error": 0.071, "cells": 127, "mean_from_the_stack_with_no_layer": 0.244}, "r2SCAN": {"vacuum_step_hafnia_less_silica_eV": -1.337, "slab_gap_eV": 4.094, "highest_filled_state_shares": {"O": 0.96, "Si": 0.0, "Hf": 0.04, "Ti": 0.0, "Al": 0.0}, "lowest_empty_state_shares": {"O": 0.4, "Si": 0.0, "Hf": 0.59, "Ti": 0.01, "Al": 0.0}, "threshold_shift_V": -0.98, "largest_force_left_eV_per_angstrom": 0.117, "dopants": {"Al": {"effective_coordination_number": 3.91, "oxygen_bond_angstrom": 1.781, "share_of_its_oxygens_on_Si": 0.38, "share_of_its_oxygens_on_Hf": 0.5}, "Ti": {"effective_coordination_number": 3.87, "oxygen_bond_angstrom": 1.835, "share_of_its_oxygens_on_Si": 0.22, "share_of_its_oxygens_on_Hf": 0.78}}, "Si_O_Si_bridges": 43, "oxygens_on_one_Si": 10, "O_O_bonds": 0}, "structure_from_the_learned_potentials": {"cell_angstrom": [10.5, 10.5, 28.0], "elements": "O O Si O Si O O O O O Si Si O O O O O O O Si O O Si O O O O O Si O O O O Si O Si O Si O O Si O O O Si O O O Si O Si Si Si Si Si O O O O O O O O O Si Si Si Si O Si O Si Hf O O O Hf Hf O O O O O O Hf Hf O O O O O O O O O O O O O O O Hf Hf O O Hf Hf O O Hf Hf O O O Hf O O Hf Hf Hf O Hf O O O O O Hf O O Hf Hf O Hf O O O O Hf Hf O O Hf Hf Ti O O Al Al O Ti O O O O", "tags": "00010011011110000011101100110101000001010110010010111111110011111000000011221221212122212111122122222211211112222122112211212112221121111212111211111111111", "positions_angstrom": [[3.497, 2.172, 6.43], [4.709, 10.22, 8.757], [0.591, 2.062, 8.792], [7.455, 2.595, 9.463], [2.102, 1.363, 6.44], [1.678, 7.81, 5.332], [0.814, 2.161, 10.392], [1.228, 9.049, 13.938], [9.574, 1.588, 8.448], [8.416, 0.551, 10.754], [6.84, 4.004, 9.915], [8.051, 6.114, 11.749], [5.175, 1.408, 11.128], [1.025, 2.388, 5.775], [9.637, 4.157, 6.523], [4.038, 8.484, 5.984], [7.383, 0.137, 8.399], [5.687, 0.768, 6.59], [3.152, 5.312, 9.969], [4.718, 2.866, 11.764], [0.058, 5.813, 10.034], [10.448, 8.305, 9.065], [4.44, 1.012, 9.707], [5.51, 3.942, 10.854], [1.365, 6.654, 7.713], [8.922, 6.267, 8.144], [8.479, 7.256, 10.649], [2.296, 7.645, 10.011], [2.509, 8.99, 6.09], [9.693, 0.105, 12.965], [2.26, 10.498, 5.565], [2.93, 0.731, 10.192], [4.19, 7.248, 8.361], [8.236, 1.189, 9.267], [9.948, 6.637, 5.797], [6.011, 10.142, 7.731], [7.526, 5.428, 6.103], [3.731, 6.793, 9.808], [5.747, 3.474, 6.505], [6.647, 6.381, 12.595], [4.978, 2.168, 7.044], [7.901, 3.488, 15.176], [1.437, 5.556, 12.35], [4.911, 2.234, 8.688], [9.001, 5.64, 6.652], [7.907, 4.768, 10.867], [5.216, 6.1, 6.465], [1.629, 1.094, 7.989], [2.097, 1.635, 11.249], [0.963, 3.523, 8.152], [4.208, 4.504, 14.165], [9.572, 6.934, 9.464], [5.103, 6.944, 12.487], [0.689, 0.04, 13.585], [6.25, 9.148, 13.998], [3.079, 2.891, 11.601], [4.921, 3.232, 13.349], [1.679, 0.763, 12.506], [6.573, 4.87, 8.558], [2.074, 9.091, 7.643], [4.977, 8.336, 13.297], [4.794, 7.208, 10.928], [7.239, 9.613, 12.784], [6.983, 7.974, 14.84], [8.194, 0.386, 12.376], [6.244, 4.941, 6.951], [4.938, 7.596, 6.993], [1.471, 7.997, 8.638], [6.199, 8.6, 7.265], [1.042, 6.544, 6.114], [1.518, 5.007, 5.83], [0.704, 3.779, 6.55], [9.818, 2.605, 15.418], [6.165, 1.621, 16.777], [6.431, 6.618, 20.853], [9.931, 4.095, 20.663], [6.517, 2.257, 18.641], [8.181, 5.502, 21.145], [8.177, 9.382, 22.598], [8.817, 6.067, 16.099], [6.431, 4.093, 20.661], [8.154, 0.979, 19.12], [2.931, 6.617, 20.854], [8.016, 5.913, 19.094], [4.68, 5.503, 21.145], [1.179, 0.255, 21.13], [8.184, 6.943, 22.665], [6.323, 6.44, 16.997], [9.93, 1.374, 20.845], [0.912, 6.169, 15.062], [8.402, 3.424, 18.194], [4.168, 5.798, 13.137], [5.058, 3.659, 18.341], [4.678, 9.383, 22.602], [4.681, 6.942, 22.668], [1.241, 2.549, 19.19], [6.428, 9.346, 20.649], [4.679, 4.129, 22.614], [9.931, 6.62, 20.843], [4.678, 1.687, 22.659], [9.931, 9.349, 20.647], [6.431, 8.092, 22.235], [1.845, 7.99, 15.535], [4.804, 1.068, 18.976], [2.931, 9.343, 20.648], [4.512, 5.417, 17.364], [9.816, 2.18, 18.87], [0.883, 10.289, 18.888], [3.017, 9.532, 16.21], [1.18, 5.503, 21.143], [9.931, 8.091, 22.23], [1.181, 4.129, 22.616], [1.18, 1.686, 22.661], [0.231, 4.078, 16.622], [2.931, 8.092, 22.236], [2.93, 1.37, 20.843], [10.27, 1.478, 17.12], [1.374, 0.261, 16.941], [9.931, 2.836, 22.243], [6.43, 2.836, 22.241], [3.024, 1.374, 17.2], [4.77, 0.023, 16.893], [8.179, 4.129, 22.617], [7.416, 1.648, 13.038], [2.929, 4.093, 20.66], [2.752, 4.285, 17.587], [0.312, 6.521, 18.422], [4.679, 0.254, 21.129], [1.176, 6.942, 22.665], [6.43, 1.37, 20.847], [10.256, 8.444, 18.682], [3.154, 2.683, 18.748], [8.18, 1.687, 22.663], [9.373, 5.287, 17.753], [0.765, 0.934, 14.961], [2.992, 6.497, 16.418], [4.81, 6.318, 19.072], [1.179, 9.382, 22.601], [7.138, 6.071, 15.189], [8.18, 0.256, 21.13], [5.524, 9.031, 17.834], [0.517, 8.812, 16.764], [6.568, 7.553, 18.713], [2.93, 2.836, 22.239], [0.205, 5.31, 13.576], [9.032, 5.97, 13.028], [0.022, 3.565, 13.827], [1.845, 4.937, 16.16], [1.598, 5.593, 10.669], [5.312, 4.918, 15.314], [7.057, 1.839, 14.907], [5.72, 10.379, 14.942], [8.481, 1.022, 15.337], [8.374, 8.458, 18.419], [2.809, 4.183, 14.84]]}, "structure_after_r2SCAN": {"cell_angstrom": [10.5, 10.5, 28.0], "elements": "O O Si O Si O O O O O Si Si O O O O O O O Si O O Si O O O O O Si O O O O Si O Si O Si O O Si O O O Si O O O Si O Si Si Si Si Si O O O O O O O O O Si Si Si Si O Si O Si Hf O O O Hf Hf O O O O O O Hf Hf O O O O O O O O O O O O O O O Hf Hf O O Hf Hf O O Hf Hf O O O Hf O O Hf Hf Hf O Hf O O O O O Hf O O Hf Hf O Hf O O O O Hf Hf O O Hf Hf Ti O O Al Al O Ti O O O O", "tags": "00010011011110000011101100110101000001010110010010111111110011111000000011221221212122212111122122222211211112222122112211212112221121111212111211111111111", "positions_angstrom": [[3.497, 2.172, 6.43], [4.709, 10.22, 8.757], [0.591, 2.062, 8.792], [7.441, 2.569, 9.491], [2.102, 1.363, 6.44], [1.678, 7.81, 5.332], [0.831, 2.171, 10.389], [1.632, 9.073, 13.867], [9.574, 1.588, 8.448], [8.602, 0.512, 10.69], [6.871, 4.005, 9.896], [8.129, 6.085, 11.701], [5.218, 1.423, 11.119], [1.025, 2.388, 5.775], [9.637, 4.157, 6.523], [4.038, 8.484, 5.984], [7.383, 0.137, 8.399], [5.687, 0.768, 6.59], [3.148, 5.431, 10.172], [4.766, 2.899, 11.715], [0.119, 5.833, 10.049], [10.448, 8.305, 9.065], [4.479, 1.018, 9.701], [5.523, 3.979, 10.786], [1.365, 6.654, 7.713], [8.922, 6.267, 8.144], [8.519, 7.247, 10.635], [2.305, 7.712, 10.022], [2.509, 8.99, 6.09], [9.959, -0.044, 12.91], [2.26, 10.498, 5.565], [2.963, 0.792, 10.127], [4.19, 7.248, 8.361], [8.236, 1.189, 9.267], [9.948, 6.637, 5.797], [6.011, 10.142, 7.731], [7.526, 5.428, 6.103], [3.763, 6.867, 9.847], [5.747, 3.474, 6.505], [6.719, 6.392, 12.516], [4.978, 2.168, 7.044], [8.417, 3.544, 15.046], [1.342, 6.135, 12.497], [4.911, 2.234, 8.688], [9.001, 5.64, 6.652], [7.967, 4.738, 10.835], [5.216, 6.1, 6.465], [1.629, 1.094, 7.989], [2.158, 1.697, 11.19], [0.963, 3.523, 8.152], [4.55, 4.577, 14.122], [9.609, 6.921, 9.451], [5.207, 7.026, 12.476], [0.968, 0.007, 13.527], [6.57, 9.168, 13.918], [3.135, 2.944, 11.577], [5.109, 3.286, 13.255], [1.863, 0.767, 12.424], [6.573, 4.87, 8.558], [2.074, 9.091, 7.643], [5.197, 8.394, 13.35], [4.829, 7.364, 10.941], [7.458, 9.596, 12.627], [7.365, 7.989, 14.679], [8.483, 0.329, 12.303], [6.244, 4.941, 6.951], [4.938, 7.596, 6.993], [1.471, 7.997, 8.638], [6.199, 8.6, 7.265], [1.042, 6.544, 6.114], [1.518, 5.007, 5.83], [0.704, 3.779, 6.55], [10.351, 2.679, 15.392], [6.77, 1.741, 16.634], [7.208, 6.903, 20.656], [10.708, 4.38, 20.467], [7.253, 2.451, 18.45], [8.958, 5.787, 20.949], [8.954, 9.666, 22.402], [9.515, 6.085, 15.492], [7.208, 4.378, 20.465], [8.951, 1.317, 18.943], [3.708, 6.902, 20.658], [8.783, 6.132, 18.94], [5.457, 5.788, 20.948], [1.956, 0.54, 20.934], [8.961, 7.228, 22.469], [7.186, 6.375, 16.826], [10.707, 1.659, 20.648], [1.514, 6.313, 15.187], [8.994, 3.698, 17.911], [4.279, 5.878, 13.13], [5.76, 3.809, 18.168], [5.455, 9.667, 22.406], [5.458, 7.227, 22.472], [1.987, 2.663, 19.113], [7.205, 9.631, 20.453], [5.456, 4.414, 22.418], [10.708, 6.905, 20.647], [5.456, 1.972, 22.463], [10.708, 9.634, 20.451], [7.208, 8.377, 22.039], [2.516, 8.108, 15.409], [5.534, 1.205, 18.821], [3.708, 9.628, 20.452], [5.208, 5.554, 17.2], [10.55, 2.621, 18.716], [1.721, 10.378, 18.706], [3.659, 9.683, 16.08], [1.957, 5.788, 20.947], [10.708, 8.375, 22.034], [1.958, 4.414, 22.419], [1.957, 1.971, 22.465], [0.796, 4.2, 16.727], [3.708, 8.377, 22.04], [3.707, 1.654, 20.647], [10.966, 1.67, 17.072], [2.03, 0.404, 16.804], [10.708, 3.121, 22.047], [7.207, 3.12, 22.045], [3.679, 1.552, 17.054], [5.383, 0.146, 16.806], [8.956, 4.413, 22.421], [7.81, 1.633, 12.978], [3.706, 4.378, 20.464], [3.414, 4.525, 17.615], [0.926, 6.661, 18.113], [5.456, 0.538, 20.933], [1.953, 7.226, 22.469], [7.207, 1.655, 20.651], [10.987, 8.594, 18.529], [3.875, 2.827, 18.612], [8.957, 1.972, 22.467], [9.89, 5.586, 17.382], [1.138, 0.987, 14.84], [3.713, 6.656, 16.3], [5.571, 6.506, 18.869], [1.956, 9.666, 22.405], [7.649, 6.076, 14.821], [8.957, 0.541, 20.934], [6.22, 9.117, 17.63], [1.197, 8.96, 16.628], [7.308, 7.672, 18.477], [3.707, 3.12, 22.043], [0.336, 5.628, 13.87], [9.026, 5.918, 13.038], [0.484, 3.875, 13.918], [2.418, 5.11, 16.239], [1.608, 5.89, 10.845], [5.813, 5.028, 15.091], [7.604, 1.903, 14.834], [6.209, 10.439, 14.865], [9.049, 1.105, 15.283], [9.121, 8.614, 18.17], [3.272, 4.2, 14.964]]}, "run_times": ["melt and quench of 2 cells with the learned potential PET-MAD, 64 runs (155 atoms): 1,878 to 4,129 s each on 4 vCPUs (AMD EPYC, Intel Xeon).", "r²SCAN relaxation, 128 runs (155 atoms): 105 to 705 s each on 16 vCPUs (AMD EPYC, Intel Xeon).", "HSE06 single point, 4 runs (155 atoms): 358 to 824 s each on 16 vCPUs (AMD EPYC, Intel Xeon)."]}